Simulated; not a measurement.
{"formula": "Cu2MoSe4", "space_group": "P-42m", "property": "point defect", "of": {"defect": "Cu vacancy"}, "method": {"name": "HSE06 supercell at one k-point, with the atoms held where r²SCAN+rVV10 left them after a search in PBEsol, and corrected for its size", "program": "VASP 6.6.1, with our DFT code for the band gap and the permittivities, and pydefect 0.10.1 for the correction"}, "notes": ["Charges from +3 to −1 were calculated, in a supercell of 56 atoms whose images lie 11.0 Å apart. There, at one mean-value k-point, away from Γ, VASP relaxed eleven defect structures with PBEsol, and then, with r²SCAN+rVV10, the best at each charge that the defect held. A relaxation stops, often at its first step in the second functional, once it is predicted to gain under 4 meV more in the first or 8 meV in the second, and that gain is counted. One that runs out of steps may have up to 50 meV left. The size correction (after Kumagai and Oba) uses a static permittivity of 6.4 to 8.6 by axis.", "The remaining notes are on the crystal's structure and ground state.", "r²SCAN+rVV10 puts Cu's and Ag's filled d levels too high, so such a compound's gap is typically 0.6 to 1.1 eV too narrow, and can close."], "caution": "Some of these results are doubtful; see the notes after them.", "structure": {"cell": {"a": 5.497, "c": 5.48}, "sites": [["Cu", "2e", 0.5, 0, 0], ["Mo", "1a", 0, 0, 0], ["Se", "4n", 0.2441, 0.2441, 0.2566]], "relaxed_in": "r²SCAN+rVV10", "starting_structure": "a calculated one from the Alexandria database"}, "values": {"host_band_gap_eV": 1.35, "stable_charges": [0, -1], "transition_levels": [{"charges": "0/-1", "above_valence_band_eV": null, "below_conduction_band_eV": null}]}, "ground_state": {"method": "r²SCAN+rVV10", "program": "our DFT code", "energy_above_hull_meV_per_atom": 45, "magnetic_order": "none"}, "notes_on_the_results": {"notes": ["VASP then ran HSE06 on three of the defect's structures and on the perfect cell, with the atoms held. Those are the states that were stable in r²SCAN or might become so, and the hybrid hasn't tested any other charge. The valence-band top is the perfect cell's highest level, moved by r²SCAN's step from its k-point to the true top, and the gap of 1.4 eV is HSE06's by our DFT code.", "A carrier that is widely spread in r²SCAN isn't shown to be localised in the hybrid. In so small a cell its exchange with itself and the size correction then make its level too deep, so that isn't settled. In our tests such acceptors came out 0.15 to 0.35 eV deeper than measured.", "As the Fermi level rises through the gap, the defect's charge goes from 0 to −1. (0/−1) isn't settled, and came out 0.34 eV above the valence-band top and 1.01 eV below the conduction-band bottom. No positive state was found to be stable in the gap (though the crossing (+1/0) lies only 0.14 eV inside the valence band).", "Counting from the valence-band top, the study from r²SCAN+rVV10's energies, in the same gap, has (0/−1) at 0.14 eV.", "At a charge of −1, its 4 nearest Se (at first 2.40 Å away) move about 0.05 Å inwards, and its 2 nearest Mo (at first 2.75 Å away) move by under 0.05 Å on average. At a charge of 0, with one unpaired electron and 51% of the atoms' spin on four Se and two Mo, its 4 nearest Se (at first 2.40 Å away) move about 0.05 Å inwards, and its 2 nearest Mo (at first 2.75 Å away) move by under 0.05 Å on average.", "The remaining notes are on the crystal's structure and ground state.", "Another structure of this formula, one built by analogy with a form of Cu₂WSe₄, in space group I-42m, lies 8 meV per atom below the crystal."], "on_the_method": {"known_error": "This sort of defect wasn't checked systematically, but donors' levels deeper than 0.1 eV were 0.3 eV from measured ones on average, and anion vacancies' 0.5 eV."}}, "run_times": {"this_property": ["Our DFT code, r²SCAN single point, 2 runs (7 atoms): 7 s (54 k-points) and 14 s (250 k-points) on 4 vCPUs (AMD EPYC).", "Our DFT code, r²SCAN single point with band energies, 4 runs (7 atoms): from 11 s (108 k-points, bands at 4 k-points) to 22 s (128 k-points, bands at 99 k-points) on 4 vCPUs, summing to 61 s.", "Our DFT code, HSE06 single point with band energies (7 atoms, 5×5×5 k-mesh, bands at 6 k-points): 60 s on 16 vCPUs (AMD EPYC).", "Our DFT code, r²SCAN DFPT Γ-point phonons, permittivity and Born charges with their ground state (7 atoms, 128 k-points, further k-points of its own for the field's response): 34 s on 16 vCPUs (AMD EPYC).", "pydefect, finite-size charge corrections, 20 runs: 1 to 3 s each on 4 vCPUs, summing to 43 s.", "Its runs, timed or not, include those on the perfect crystal, and the semilocal search for the defect's structures."]}}